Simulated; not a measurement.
{"formula": "SrRuO3", "space_group": "P6_3mc", "property": "infrared spectrum", "method": {"name": "PBEsol+U (U = 3.5 eV on Ru), from the harmonic vibrations at Γ and the Born charges", "program": "dft", "known_error": "In our tests of r²SCAN on 200 measured infrared and Raman lines of 41 crystals, half of the frequencies were within 1.6% and nine in ten within 7%, soft ones worst, but no intensity was compared with a measurement; none of those tests was on a magnet or was in PBEsol+U."}, "notes": ["By symmetry, the optical modes are 16A′ + 11A″, seen in both Raman and infrared spectra.", "Only a few kinds of bond are examined in naming a mode's motion, so it may also stretch others.", "The lines are at their harmonic, transverse frequencies, and a negative one is imaginary. Stability away from Γ wasn't calculated. Intensities are areas, averaged over directions and for a mole of the formula as it's written. A relative one has the largest as 100. Brackets give the direction of the field that is absorbed. Only the main shares of the kinetic energy are given.", "The remaining notes are on the crystal's structure and ground state.", "r²SCAN can choose the wrong magnetic order, or give one to a crystal that really has none."], "caution": "Some of these results are doubtful; see the notes after them.", "values": {"infrared_active_lines": 27, "strongest_line_cm-1": null, "as_calculated_for_the_unstable_structure": {"strongest_line_cm-1": 436, "its_intensity_km_per_mol": 1460, "total_intensity_km_per_mol": 3122, "highest_polar_longitudinal_frequency_cm-1": 695, "lines": [{"frequency_cm-1": -116, "symmetry": "A″ (∥ b)", "relative_intensity": 0, "raman_active": true, "kinetic_energy": "O 100%"}, {"frequency_cm-1": 58, "symmetry": "A″ (∥ b)", "relative_intensity": 0, "raman_active": true, "kinetic_energy": "O 98%"}, {"frequency_cm-1": 102, "symmetry": "A′ (⊥ b)", "relative_intensity": 3, "raman_active": true, "kinetic_energy": "Sr 77%, Ru 17%"}, {"frequency_cm-1": 104, "symmetry": "A′ (⊥ b)", "relative_intensity": 3, "raman_active": true, "kinetic_energy": "Sr 82%"}, {"frequency_cm-1": 109, "symmetry": "A″ (∥ b)", "relative_intensity": 0, "raman_active": true, "kinetic_energy": "Sr 91%"}, {"frequency_cm-1": 119, "symmetry": "A″ (∥ b)", "relative_intensity": 11, "raman_active": true, "kinetic_energy": "Sr 64%, Ru 21%"}, {"frequency_cm-1": 126, "symmetry": "A′ (⊥ b)", "relative_intensity": 5, "raman_active": true, "kinetic_energy": "Sr 77%, Ru 15%"}, {"frequency_cm-1": 131, "symmetry": "A′ (⊥ b)", "relative_intensity": 5, "raman_active": true, "kinetic_energy": "Sr 84%"}, {"frequency_cm-1": 176, "symmetry": "A″ (∥ b)", "relative_intensity": 0, "raman_active": true, "kinetic_energy": "Ru 67%, O 29%"}, {"frequency_cm-1": 197, "symmetry": "A′ (⊥ b)", "relative_intensity": 0, "raman_active": true, "kinetic_energy": "Ru 82%"}, {"frequency_cm-1": 226, "symmetry": "A″ (∥ b)", "relative_intensity": 0, "raman_active": true, "kinetic_energy": "O 85%, Ru 15%"}, {"frequency_cm-1": 245, "symmetry": "A′ (⊥ b)", "relative_intensity": 0, "raman_active": true, "kinetic_energy": "O 97%"}, {"frequency_cm-1": 284, "symmetry": "A″ (∥ b)", "relative_intensity": 0, "raman_active": true, "kinetic_energy": "O 98%"}, {"frequency_cm-1": 358, "symmetry": "A′ (⊥ b)", "relative_intensity": 0, "raman_active": true, "kinetic_energy": "Ru 78%, O 21%"}, {"frequency_cm-1": 361, "symmetry": "A″ (∥ b)", "relative_intensity": 3, "raman_active": true, "kinetic_energy": "O 86%"}, {"frequency_cm-1": 368, "symmetry": "A′ (⊥ b)", "relative_intensity": 3, "raman_active": true, "kinetic_energy": "O 86%"}, {"frequency_cm-1": 416, "symmetry": "A′ (⊥ b)", "relative_intensity": 0, "raman_active": true, "kinetic_energy": "O 85%", "motion": "stretches Ru–O"}, {"frequency_cm-1": 421, "symmetry": "A″ (∥ b)", "relative_intensity": 0, "raman_active": true, "kinetic_energy": "O 86%", "motion": "stretches Ru–O"}, {"frequency_cm-1": 436, "symmetry": "A′ (⊥ b)", "relative_intensity": 100, "raman_active": true, "kinetic_energy": "O 74%, Ru 26%", "motion": "stretches Ru–O"}, {"frequency_cm-1": 463, "symmetry": "A′ (⊥ b)", "relative_intensity": 0, "raman_active": true, "kinetic_energy": "O 98%", "motion": "stretches Ru–O"}, {"frequency_cm-1": 491, "symmetry": "A′ (⊥ b)", "relative_intensity": 7, "raman_active": true, "kinetic_energy": "O 96%", "motion": "stretches Ru–O"}, {"frequency_cm-1": 519, "symmetry": "A″ (∥ b)", "relative_intensity": 4, "raman_active": true, "kinetic_energy": "O 98%", "motion": "stretches Ru–O"}, {"frequency_cm-1": 544, "symmetry": "A′ (⊥ b)", "relative_intensity": 16, "raman_active": true, "kinetic_energy": "O 95%", "motion": "stretches Ru–O"}, {"frequency_cm-1": 615, "symmetry": "A″ (∥ b)", "relative_intensity": 27, "raman_active": true, "kinetic_energy": "O 82%, Ru 18%", "motion": "stretches Ru–O"}, {"frequency_cm-1": 630, "symmetry": "A′ (⊥ b)", "relative_intensity": 0, "raman_active": true, "kinetic_energy": "O 86%", "motion": "stretches Ru–O"}, {"frequency_cm-1": 637, "symmetry": "A′ (⊥ b)", "relative_intensity": 22, "raman_active": true, "kinetic_energy": "O 85%, Ru 15%", "motion": "stretches Ru–O"}, {"frequency_cm-1": 684, "symmetry": "A′ (⊥ b)", "relative_intensity": 1, "raman_active": true, "kinetic_energy": "O 97%", "motion": "stretches Ru–O"}]}}, "structure": {"cell": {"a": 5.564, "c": 5.112}, "sites": [["Sr", "2b", "1/3", "2/3", 0], ["Ru", "2a", 0, 0, 0.1319], ["O", "6c", 0.1584, 0.8416, 0.3783]], "relaxed_in": "r²SCAN", "starting_structure": "a calculated one from the Alexandria database"}, "ground_state": {"method": "r²SCAN", "program": "dft", "energy_above_hull_meV_per_atom": 95, "magnetic_order": "antiferromagnetic"}, "notes_on_the_results": {"notes": ["Those differ slightly, which adds to the error of any difference between the runs, and can by itself fail a check.", "In r²SCAN the gap is under 0.3 eV, so the crystal was relaxed again in PBEsol+U, with a U of 3.5 eV on Ru. These results are for that crystal, and the structure that is given is the one from which it began. The new cell is 0.1% smaller, with the space group Cm, and its gap on the k-mesh is 0.48 eV. Any axes, sites and symmetries in these results are that group's.", "No line or strength counts as a value, since the structure is unstable.", "The Born charges, as means over directions and each element's atoms, are 2.80 for Sr, 3.11 for Ru and −1.97 for O. A line's dipole needn't follow from the mean Born charges, since their principal values run from 1.40 to 5.86 for Ru and from −3.17 to −0.97 for O.", "An imaginary frequency means that in PBEsol+U the crystal would distort along that vibration. Moving the atoms along the vibration at 116i cm⁻¹ would lower the space group to P1.", "In PBEsol+U the crystal relaxed again into space group Cm. So the given structure's own values may differ.", "The remaining notes are on the crystal's structure and ground state.", "The crystal lies 95 meV per atom above another structure of this formula, one from the Materials Project in space group Pnma.", "The pattern of the opposed spins is in doubt, since the order that was lowest in rougher runs seems to lack a change of structure by which the ground state gained.", "In its magnetic order, a distortion shifts atoms by up to 0.07 Å, which is averaged out in the structure that is given.", "Without a U, the gap in r²SCAN of a compound with moments on an open d shell can be several times too narrow.", "The ground state leaves out spin–orbit coupling, which is strong on Ru, and can change or remove the moments, and with them the order and any gap."]}, "run_times": {"this_property": ["PBEsol+U single point, 2 runs (20 atoms, 48 k-points, spin-polarised): 59 to 88 s each on 4 vCPUs (Intel Xeon).", "PBEsol+U search for the lowest filling of the orbitals, 3 runs (20 atoms, spin-polarised, light settings): from 15 s (15 k-points) to 2.3 min (9 k-points) on 4 vCPUs (Intel Xeon), summing to 4.1 min.", "PBEsol+U single point, 15 runs (20 atoms, spin-polarised): from 14 s (24 k-points, light settings) to 1.8 min (48 k-points) on 4 vCPUs (Intel Xeon), summing to 8.5 min.", "PBEsol+U single point, 2 runs (20 atoms, spin-polarised): 29 s (147 k-points) and 40 s (192 k-points) on 16 vCPUs (Intel Xeon).", "PBEsol+U relaxation, 2 runs (20 atoms, 81 k-points, spin-polarised): 61 s (7 steps) and 1.9 min (13 steps) on 16 vCPUs (Intel Xeon).", "PBEsol+U single point with band energies, 3 runs (20 atoms, 147 k-points, spin-polarised): from 13 s (bands at 29 k-points) to 1.9 min (bands at 145 k-points) on 16 vCPUs, summing to 2.8 min.", "PBEsol+U DFPT Γ-point phonons, permittivity and Born charges with their ground state (20 atoms, 96 k-points, further k-points of its own for the field's response, spin-polarised): 2.8 min on 16 vCPUs (AMD EPYC).", "Together these used 3.6 vCPU-hours."]}}